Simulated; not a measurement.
{"formula": "Ti3Mn5P4", "space_group": "Pm", "property": "relaxed structure and formation energy", "method": {"name": "r²SCAN", "program": "dft", "known_error": "On magnetic metals in our tests, it missed measured formation enthalpies by 0.08 eV per atom and volumes by 2% on average. Its competing phases and elements may have used any of our builds. Put on one zero, their energies agreed within 0.13 meV per atom in nine of ten, but about one magnetic run in fifty ended in another state."}, "notes": ["A learned potential took the relaxation's first steps, and DFT finished it. No distortion of lower symmetry was looked for, except any that an order of spins or orbitals brings, so the crystal may be unstable against one.", "The hull is built from a list of measured and predicted phases of these elements, in the same method. Most of those were relaxed by a learned potential and then loosely by DFT, which in a few left the potential's cell as it was.", "In our tests the cohesive energies of 22 transition metals missed by 0.4 eV per atom on average, and a compound carries its elements' errors in proportion.", "The states at the Fermi level are averaged over about 0.1 eV.", "A label such as Ti1 counts that element's sites, in the structure's order.", "Our list of phases has no other structure of this formula, so none was compared.", "r²SCAN can give a metal moments that are too large, or that the real one lacks, and can choose the wrong order.", "r²SCAN's large moments on Mn made several metals' volumes over 5% too large in our tests."], "caution": "Some of these results are doubtful; see the notes after them.", "values": {"formation_energy_eV_per_atom": -0.919, "energy_above_hull_meV_per_atom": 14, "cohesive_energy_eV_per_atom": 4.56, "band_gap_eV": 0.0, "states_at_fermi_level_per_eV_per_atom": 0.51, "unenhanced_sommerfeld_coefficient_mJ_per_K2_per_mol_of_atoms": 1.21, "density_g_per_cm3": 5.84, "volume_Å3_per_atom": 12.84, "magnetic_order": "ferrimagnetic", "kind_of_order_is_decided_in_this_method": false, "net_moment_μB_per_formula_unit": 3.21, "dimensions_of_bonding": 3, "is_polar": true, "nearest_neighbours_Å": {"Mn–P": 2.31, "Ti–P": 2.53}, "neighbours": {"Ti1 and Ti3": "5 P at 2.54 to 2.59 Å, 8 Mn at 2.75 to 3.28 Å and 2 Ti at 3.04 to 3.29 Å", "Ti2": "5 P (2 at 2.53, 2 at 2.56 and 1 at 2.59 Å), 6 Mn at 2.78 to 2.95 Å and 4 Ti (2 at 3.04, 1 at 3.24 and 1 at 3.29 Å)", "Mn1 and Mn2": "4 P at 2.32 to 2.40 Å, 4 Mn at 2.58 to 2.82 Å and 4 Ti at 2.75 to 2.96 Å [MnP₄ tetrahedron, angles 95 to 120°]", "Mn3": "5 P (2 at 2.54, 2 at 2.57 and 1 at 2.58 Å), 6 Mn at 2.74 to 2.94 Å and 4 Ti (2 at 3.05, 1 at 3.27 and 1 at 3.28 Å)", "Mn4": "4 P (2 at 2.31, 1 at 2.34 and 1 at 2.38 Å), 3 Mn (2 at 2.58 and 1 at 2.87 Å) and 5 Ti (2 at 2.78, 2 at 2.83 and 1 at 2.95 Å) [MnP₄ tetrahedron, angles 96 to 119°]", "Mn5": "4 P (2 at 2.31, 1 at 2.35 and 1 at 2.38 Å), 3 Mn (2 at 2.60 and 1 at 2.94 Å) and 5 Ti (2 at 2.75, 2 at 2.83 and 1 at 2.87 Å) [MnP₄ tetrahedron, angles 95 to 119°]", "P1 and P2": "6 Mn at 2.31 to 2.57 Å and 3 Ti at 2.54 to 2.59 Å", "P3": "5 Mn at 2.32 to 2.58 Å and 4 Ti (2 at 2.55 and 2 at 2.56 Å)", "P4": "4 Mn (2 at 2.32, 1 at 2.35 and 1 at 2.38 Å) and 5 Ti (2 at 2.53 and 3 at 2.56 Å)"}, "lowest_mixture_of_other_formulas": [{"formula": "TiMnP", "space_group": "Pnma", "share_of_atoms": 0.75, "formation_energy_eV_per_atom": -1.059, "structure_is_by_analogy": true}, {"formula": "Mn2P", "space_group": "Pnma", "share_of_atoms": 0.25, "formation_energy_eV_per_atom": -0.553, "structure_is_by_analogy": true}], "energy_above_that_mixture_meV_per_atom": 14}, "structure": {"cell": {"a": 6.128, "b": 3.49, "c": 7.206, "beta": 90.03}, "sites": [["Ti", "1a", 0, 0, 0], ["Ti", "1a", 0.5045, 0, 0.1564], ["Ti", "1b", 0.5782, 0.5, 0.4967], ["Mn", "1a", 0.3982, 0, 0.7667], ["Mn", "1a", 0.9011, 0, 0.3894], ["Mn", "1b", 0.0772, 0.5, 0.6584], ["Mn", "1b", 0.1775, 0.5, 0.2692], ["Mn", "1b", 0.6791, 0.5, 0.8859], ["P", "1a", 0.2804, 0, 0.4613], ["P", "1a", 0.7796, 0, 0.6937], ["P", "1b", 0.3007, 0.5, 0.962], ["P", "1b", 0.7996, 0.5, 0.195]], "relaxed_in": "r²SCAN", "before_relaxation": {"source": "a guess, made by putting other elements into another crystal's structure, and relaxing or resizing it with learned potentials", "space_group": "Pm", "cell": {"a": 6.121, "b": 3.52, "c": 7.267, "beta": 90.08}, "sites": [["Ti", "1a", 0, 0, 0], ["Ti", "1a", 0.5002, 0, 0.1507], ["Ti", "1b", 0.5694, 0.5, 0.5012], ["Mn", "1a", 0.3944, 0, 0.7619], ["Mn", "1a", 0.896, 0, 0.3886], ["Mn", "1b", 0.0721, 0.5, 0.6546], ["Mn", "1b", 0.1731, 0.5, 0.2612], ["Mn", "1b", 0.6708, 0.5, 0.8854], ["P", "1a", 0.2735, 0, 0.4556], ["P", "1a", 0.777, 0, 0.6974], ["P", "1b", 0.2955, 0.5, 0.9567], ["P", "1b", 0.7931, 0.5, 0.1934]]}}, "notes_on_the_results": {"notes": ["Through its 5 P, Ti1 shares edges with 4 Ti and 8 Mn, and corners with 8 Ti (Ti–P–Ti 136 to 139°) and 8 Mn. Through its 5 P, Ti2 shares edges with 6 Ti and 6 Mn, and corners with 4 Ti (Ti–P–Ti 139°) and 12 Mn. Through its 5 P, Ti3 shares edges with 4 Ti and 8 Mn, and corners with 4 Ti (Ti–P–Ti 136°) and 12 Mn. Through its 4 to 5 P, each Mn shares edges with 4 to 5 Ti and 3 to 8 Mn, and corners with 5 to 8 Ti and 8 to 11 Mn (Mn–P–Mn 97 to 140°).", "The formation energy is relative to ω-Ti (lower in r²SCAN than its usual form), antiferromagnetic δ-Mn (lower in r²SCAN than its usual form) and black P (measured enthalpies usually start from red P or else from white P, which lies higher).", "The Mn₂P in the mixture lies 18 meV per atom below a measured form, which is in space group P-62m (COD 1539073).", "The relaxed crystal is itself among the listed phases, one built by analogy with a form of Ti₃Fe₅P₄.", "The magnetic order is undecided, since the lowest states are too close to rank with confidence."]}, "run_times": {"relaxation_and_ground_state": ["The learned potential PET-OMat, first guess at the structure, which DFT may not use (12 atoms): 9 s on 4 vCPUs (AMD EPYC).", "r²SCAN single point (12 atoms, 60 k-points, spin-polarised): 19 s on 4 vCPUs (AMD EPYC).", "r²SCAN single point, 56 runs (spin-polarised): from 11 s (12 atoms, 280 k-points, light settings) to 68 s (24 atoms, 160 k-points, light settings) on 16 vCPUs, summing to 26 min.", "r²SCAN relaxation, 8 runs (spin-polarised): from 29 s (12 atoms, 240 k-points, 6 steps) to 65 s (24 atoms, 140 k-points, 7 steps) on 16 vCPUs (AMD EPYC), summing to 6.0 min.", "r²SCAN single point, 2 runs (12 atoms, spin-polarised, light settings): 48 s (280 k-points) and 54 s (252 k-points) on 16 vCPUs (AMD EPYC).", "r²SCAN single point with band energies (12 atoms, 560 k-points, bands at 395 k-points, spin-polarised): 55 s on 16 vCPUs (AMD EPYC).", "Together these used 9.2 vCPU-hours."]}}